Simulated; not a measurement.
{"fragment": "Al(CH3)2ClF", "formula": "AlC2H6ClF", "face": "Al₃Ti(110)", "about": "Part of a network of reactions for the thermal atomic layer deposition of Al3Ti on itself. The slab was cut from the crystal at rev-vdW-DF2's lattice (a = 3.833, c = 8.610 Å), and is 8.1 Å thick, with its lowest 57% of atoms held and Al outermost. In rev-vdW-DF2 it had the lowest surface energy of 23 endings of 9 low-index faces that aren't polar, each in its smallest cell, at chemical potentials midway between those of the film's equilibria with its two neighbouring solids. In rev-vdW-DF2's tests of this slab with Cl, CO and an adatom, a finer k-mesh than the energies' moved an energy of adsorption by up to 0.03 eV (1.9%), a wider cell (where the site was the same) by 0.007 eV (0.5%), and more held layers by 0.07 eV (4.5%), where the percentages are of those energies' mean size.", "method": "Plane-wave PAW DFT. rev-vdW-DF2 made the structures and vibrations, from starts that learned potentials proposed, and r²SCAN+rVV10, optB88-vdW and RPBE are single points on those structures. optB88-vdW is close kin to rev-vdW-DF2, so their agreement shows little, and RPBE has no dispersion, so it binds large fragments too weakly. A star marks what is adsorbed. Each fragment is alone in its cell on a clean face, where a film that grows is crowded and rough. Energies are electronic, with no zero-point energy unless they say so. The slab is Al66Ti18, with its lowest 48 atoms held, in a cell of 1.40 nm² by 27.5 Å, with a dipole correction. Its k-mesh is 2×2 shifted for structures and 3×3 shifted for energies, which are extrapolated from a Gaussian smearing of 0.2 eV. Each energy had a search for lower electronic states. rev-vdW-DF2's also tested for a magnet, and the other methods have spin only where it found one. Free molecules and solids were relaxed in rev-vdW-DF2 too, in cells and meshes of their own, and each method has one cutoff for them and the slab. Atoms count as bonded within 1.22 times the sum of their covalent radii plus 0.1 Å, and hollows of different stacking aren't told apart. Wavenumbers are with the slab held still, so by the reduced mass the stretch of a bond to one of its atoms is too low, by up to about half where that atom is much the lighter.", "search": "The learned potential PET-MAD relaxed 112 starts, which were made by docking it at random sites. It then tried 96 changes to the lowest. Another learned potential relaxed 144 more starts. DFT relaxed 6 of the proposed structures.", "known_errors": ["Against 9 binding energies of H, O and small molecules on Ru, Rh and Ir, derived from measurements, the mean absolute error was 0.33 eV (29% of the mean size) in rev-vdW-DF2, 0.49 (43%) in r²SCAN+rVV10, 0.33 (29%) in optB88-vdW and 0.29 (25%) in RPBE. In rev-vdW-DF2, all of them were too strong. RPBE's error is mostly that of NH₃ and two alkanes, which it binds too weakly or not at all. In rev-vdW-DF2, 7 differences between them of over 0.2 eV (0.61 on average) were 25% off, and 100% had the right sign. So rev-vdW-DF2 missed our pass mark (0.2 eV and 25%, with differences under 50% off and 85% right in sign). Trends between faces are barely tested. No measured case had a halogen, a precursor or a large ligand, or was on Mo or a compound.", "In all 26 whole reactions that were checked against tabulated enthalpies (of metal halides, carbonyls and RuO₄), all four methods put the way from the gaseous precursor to the film too far uphill, by a mean 1.6 to 1.9 eV a molecule (47% to 57% of the mean size). Their spread doesn't show this error, and how it's shared among the steps is unknown.", "A random 75 early fragments were searched again, about three times as hard and from another seed. In rev-vdW-DF2 that found a state over 0.1 eV lower (3% of a mean formation energy) in 6 of them, by at most 0.8 eV. The larger ones among them had had about 50 to 65 starts on PET-MAD, where later ones have 112."], "first_starts_that_became_something_else_on_PET-MAD": {"Al(CH3)2F* + Cl*": 18, "Al(CH3)ClF* + CH3*": 8, "Al(CH3)2Cl* + F*": 3, "Al(CH3)F* + CH3* + Cl*": 1, "others": 1}, "formation_energy_eV": {"reaction": "Al(solid) + 2 CH4(g) + HCl(g) + HF(g) → Al(CH3)2ClF* + 2 H2(g)", "rev-vdW-DF2": -2.98, "r²SCAN+rVV10": -3.07, "optB88-vdW": -3.41, "RPBE": -2.0, "range": "1.41 eV, 49% of their mean size (0.43 eV without RPBE)", "signs": "agree"}, "in_rev-vdW-DF2": {"bonded": "Cl to 1 Al; F to 1 Al", "bonds_to_the_slab_Å": {"Cl10–Al(s)": [2.42], "F11–Al(s)": [1.86]}, "own_bonds_Å": {"Al1–C2": 1.95, "Al1–C6": 1.95, "Al1–Cl10": 2.32, "Al1–F11": 1.82}, "bader_charge_e": -0.98, "bader_charges_e": {"Al1": 2.35, "C2": -0.72, "C6": -0.72, "Cl10": -0.87, "F11": -0.96}, "work_function_eV": {"clean": 4.3, "with_it": 4.5}, "largest_move_of_a_slab_atom_Å": 0.13, "structure_Å": "Al1 0.00 0.00 3.45; C2 -0.10 -1.94 3.62; H3 0.25 -2.44 2.70; H4 0.53 -2.32 4.45; H5 -1.13 -2.29 3.81; C6 -0.37 1.33 4.83; H7 -1.39 1.22 5.24; H8 -0.29 2.36 4.43; H9 0.33 1.25 5.67; Cl10 2.05 0.54 2.52; F11 -0.96 0.46 1.98; Al(s) 1.87 0.47 0.11; Al(s) -0.90 0.48 0.12"}, "run_times": ["a search for a fragment's poses with the learned potential PET-MAD (95 atoms): 562 s on 16 vCPUs (AMD EPYC).", "relaxations with a learned potential, and not DFT (95 atoms): 33 s on one shared H100.", "rev-vdW-DF2 relaxation of a slab, 7 runs (84 to 95 atoms): 22 to 455 s each on 16 vCPUs (AMD EPYC, Intel Xeon).", "rev-vdW-DF2 single point on a slab, with a search for lower electronic states, 3 runs (84 to 95 atoms): 15 to 466 s each on 16 vCPUs (AMD EPYC, Intel Xeon).", "r²SCAN+rVV10 single point on a slab, with a search for lower electronic states, 2 runs (84 to 95 atoms): 85 to 397 s each on 16 vCPUs (AMD EPYC, Intel Xeon).", "optB88-vdW single point on a slab, with a search for lower electronic states, 2 runs (84 to 95 atoms): 29 to 72 s each on 16 vCPUs (AMD EPYC, Intel Xeon).", "RPBE single point on a slab, with a search for lower electronic states, 2 runs (84 to 95 atoms): 21 to 56 s each on 16 vCPUs (AMD EPYC, Intel Xeon).", "rev-vdW-DF2 force constants of an adsorbate by finite differences in the DFT code, 2 runs (95 atoms): 351 to 1,298 s each on 16 vCPUs (AMD EPYC, Intel Xeon)."]}